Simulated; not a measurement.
{"formula": "Y2Ni5Zn5", "space_group": "Pmmm", "property": "Bader charges", "method": {"name": "r²SCAN, with Bader's analysis of the density", "program": "our DFT code", "known_error": "In our tests on over 100 crystals, our DFT code's and VASP's mean charges of an element differed by 0.01 e in the median, and by about 0.3 e at most, in perchlorates, where our DFT code's match a calculation with all the electrons."}, "notes": ["Sites are numbered by element in the order of the structure's list, and are given only where an element's atoms differ by 0.05 e or more.", "A Bader charge is not an oxidation state: in a salt it's usually smaller, and in an alloy it also counts how the atoms share the space.", "Our own script averages the atoms' charges, and gives any maximum of the density on a bond between two like atoms of a non-metal or metalloid to those atoms.", "Electrons between the atoms, as in an electride, count as an atom's unless the density has a maximum there."], "values": {"mean_charges_e": {"Y": 1.72, "Ni": -0.51, "Zn": -0.17}, "charges_of_unlike_sites_e": {"Zn1": -0.25, "Zn2": -0.11, "Zn3": -0.2}, "mean_basin_volumes_Å3": {"Y": 15.4, "Ni": 15.1, "Zn": 14.0}}, "structure": {"cell": {"a": 3.903, "b": 5.121, "c": 8.831}, "sites": [["Y", "1a", 0, 0, 0], ["Y", "1g", 0, 0.5, 0.5], ["Ni", "1d", 0.5, 0, 0.5], ["Ni", "4v", 0.5, 0.2473, 0.2517], ["Zn", "1f", 0.5, 0.5, 0], ["Zn", "2q", 0, 0, 0.3335], ["Zn", "2r", 0, 0.5, 0.1764]], "relaxed_in": "r²SCAN", "starting_structure": "a calculated one from the Alexandria database"}, "ground_state": {"method": "r²SCAN", "program": "our DFT code", "energy_above_hull_meV_per_atom": 36, "magnetic_order": "none"}, "notes_on_the_results": {"notes": ["The remaining notes are on the crystal's structure and ground state.", "Another structure of this formula, one built by analogy with a form of Dy₂Ni₅Zn₅, in space group Pmmm too but with its atoms arranged differently, lies 35 meV per atom below the crystal."]}, "run_times": {"this_property": ["Our DFT code, r²SCAN single point with Bader charges (12 atoms, 504 k-points): 1.7 min on 4 vCPUs (Intel Xeon)."]}}